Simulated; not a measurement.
{"formula": "TiVW2", "space_group": "Immm", "property": "Bader charges", "method": {"name": "r²SCAN, with Bader's analysis of the density", "program": "our DFT code", "known_error": "In our tests on over 100 crystals, our DFT code's and VASP's mean charges of an element differed by 0.01 e in the median, and by about 0.3 e at most, in perchlorates, where our DFT code's match a calculation with all the electrons."}, "notes": ["A Bader charge is not an oxidation state: in a salt it's usually smaller, and in an alloy it also counts how the atoms share the space.", "Our own script averages the atoms' charges, and gives any maximum of the density on a bond between two like atoms of a non-metal or metalloid to those atoms.", "Electrons between the atoms, as in an electride, count as an atom's unless the density has a maximum there.", "The values leave out spin–orbit coupling."], "caution": "The crystal's structure or ground state is in some doubt; see the notes after the results.", "values": {"mean_charges_e": {"Ti": 1.16, "V": 0.47, "W": -0.82}, "mean_basin_volumes_Å3": {"Ti": 10.3, "V": 12.1, "W": 19.6}}, "structure": {"cell": {"a": 3.124, "b": 4.47, "c": 8.811}, "sites": [["Ti", "2a", 0, 0, 0], ["V", "2c", 0.5, 0.5, 0], ["W", "4j", 0.5, 0, 0.2565]], "relaxed_in": "r²SCAN", "starting_structure": "a calculated one, made by putting other elements into a structure from the Materials Project or the Crystallography Open Database and relaxing it with the learned potential PET-OMat"}, "ground_state": {"method": "r²SCAN", "program": "our DFT code", "energy_above_hull_meV_per_atom": 41, "magnetic_order": "antiferromagnetic"}, "notes_on_the_results": {"notes": ["The remaining notes are on the crystal's structure and ground state.", "Another structure of this formula, one from OQMD in space group F-43m, lies 13 meV per atom below the crystal.", "Only some starts reach its moments, and DFT often gives such a metal moments that the real one lacks, so this one's may not be real."]}, "run_times": {"this_property": ["Our DFT code, r²SCAN single point with Bader charges (8 atoms, 2,048 k-points, spin-polarised): 92 s on 16 vCPUs (AMD EPYC)."]}}